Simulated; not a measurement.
{"series": "on several surfaces: MeOH dissociates at a bond to H", "what_changes": "the surface", "about": "These values are gathered from the members' own records, and the series may have further members that aren't given here. A pair of members is compared in the methods that have both. The methods disagree on it if two put it in opposite orders, each by more than any stated margin, and it's otherwise too close to tell if one is within that margin. Signs are counted likewise. A percentage is null where the mean size is within the margin. Agreement between methods doesn't show that they're right.", "quantities": [{"quantity": "the barrier from the lowest earlier minimum on the surface to the saddle, in eV", "methods_and_checks": [{"for": ["bare Si(100), with buckled dimers (p(2×2))", "bare anatase TiO₂(101)", "bare monoclinic HfO₂(-111)", "bare monoclinic ZrO₂(-111)", "bare β-Si₃N₄(0001)"], "about": "Plane-wave PAW DFT on slabs in VASP 6.6.1, with no zero-point terms. A learned potential proposed the structures, r²SCAN+rVV10 converged them, and any other method is a single point on those. This sort of step missed our check against measurements. Against 2 measured activation energies of water's and methanol's sticking on Si(001), with zero-point terms added, r²SCAN+rVV10 was off by 0.45 eV on average (123% of their mean size), and too low in each. On the same structures the error was 0.27 eV (74%) in HSE06-D3(BJ), 0.33 eV (92%) in rev-vdW-DF2, 0.15 eV (40%) in RPBE. An apparent activation energy of sticking is only a rough measure of the saddle's energy from the gas. No precursor was checked. These checks, and any counts of repeated searches, are from calculations in our DFT code, another code. On our DFT code's structures for 81 cases, VASP's barriers and energies differed from that code's by a mean 0.016 eV in r²SCAN+rVV10 (1.4% of their mean size), by 0.009 eV or less in HSE06-D3(BJ) and RPBE (under 1%), and by 0.031 eV in rev-vdW-DF2 (3%). In the 38 quickest of 64 cases that were repeated whole, r²SCAN+rVV10's values differed by a median 0.013 eV (1%). But three of those searches ended with another path or site, and had values up to fourfold, or 1.5 eV, apart. RPBE has no dispersion term, so can put a state that dispersion binds, as it does a large adsorbed molecule, far too high. The methods' agreement is therefore also counted without it."}, {"for": ["bare α-quartz SiO₂(0001), closed by siloxane bridges"], "about": "Plane-wave PAW DFT on slabs in VASP 6.6.1, with no zero-point terms. A learned potential proposed the structures, r²SCAN+rVV10 converged them, and any other method is a single point on those. This sort of step missed our check against measurements. Against 2 measured activation energies of water's and methanol's sticking on Si(001), with zero-point terms added, r²SCAN+rVV10 was off by 0.45 eV on average (123% of their mean size), and too low in each. On the same structures the error was 0.27 eV (74%) in HSE06-D3(BJ), 0.33 eV (92%) in rev-vdW-DF2, 0.15 eV (40%) in RPBE. An apparent activation energy of sticking is only a rough measure of the saddle's energy from the gas. No precursor was checked. These checks, and any counts of repeated searches, are from calculations in our DFT code, another code. On our DFT code's structures for 81 cases, VASP's barriers and energies differed from that code's by a mean 0.016 eV in r²SCAN+rVV10 (1.4% of their mean size), by 0.009 eV or less in HSE06-D3(BJ) and RPBE (under 1%), and by 0.031 eV in rev-vdW-DF2 (3%). In the 38 quickest of 64 cases that were repeated whole, r²SCAN+rVV10's values differed by a median 0.013 eV (1%). But three of those searches ended with another path or site, and had values up to fourfold, or 1.5 eV, apart. RPBE has no dispersion term, so can put a state that dispersion binds, as it does a large adsorbed molecule, far too high. The methods' agreement is therefore also counted without it. A value “on a cluster” is a hybrid's on the slab, corrected to the named method on a cluster that is cut from it, and so isn't independent of that hybrid's."}], "members": [{"member": "bare Si(100), with buckled dimers (p(2×2))", "note": "Its own record lists a doubt.", "r²SCAN+rVV10": 0.34, "HSE06-D3(BJ)": 0.48, "rev-vdW-DF2": 0.29, "RPBE": 0.34}, {"member": "bare anatase TiO₂(101)", "r²SCAN+rVV10": 0.65, "HSE06-D3(BJ)": 0.77, "rev-vdW-DF2": 0.57, "RPBE": 0.65}, {"member": "bare monoclinic HfO₂(-111)", "note": "Its value was withheld."}, {"member": "bare monoclinic ZrO₂(-111)", "note": "Its value was withheld."}, {"member": "bare α-quartz SiO₂(0001), closed by siloxane bridges", "note": "Only a part of the step has a saddle."}, {"member": "bare β-Si₃N₄(0001)", "note": "A path with no barrier was found."}], "agreement": {"margin": 0.03, "all methods but RPBE": {"on_each_member's_sign": {"agree": 2, "disagree": 0}, "on_each_pair's_order": {"agree": 1, "disagree": 0}}, "all methods": {"on_each_member's_sign": {"agree": 2, "disagree": 0}, "on_each_pair's_order": {"agree": 1, "disagree": 0}}, "HSE06-D3(BJ) against r²SCAN+rVV10": {"on_each_member's_sign": {"agree": 2, "disagree": 0}, "on_each_pair's_order": {"agree": 1, "disagree": 0}, "mean_difference": 0.13, "mean_absolute_difference_as_percent_of_the_mean_size": 26.3, "mean_absolute_difference_in_changes_between_members_as_percent_of_their_mean_size": 6.5}, "rev-vdW-DF2 against r²SCAN+rVV10": {"on_each_member's_sign": {"agree": 2, "disagree": 0}, "on_each_pair's_order": {"agree": 1, "disagree": 0}, "mean_difference": -0.065, "mean_absolute_difference_as_percent_of_the_mean_size": 13.1, "mean_absolute_difference_in_changes_between_members_as_percent_of_their_mean_size": 9.7}, "RPBE against r²SCAN+rVV10": {"on_each_member's_sign": {"agree": 2, "disagree": 0}, "on_each_pair's_order": {"agree": 1, "disagree": 0}, "mean_difference": 0.0, "mean_absolute_difference_as_percent_of_the_mean_size": 0.0, "mean_absolute_difference_in_changes_between_members_as_percent_of_their_mean_size": 0.0}}}, {"quantity": "the largest rise on the whole way from the reactants to the products, any desorption included, in eV", "methods_and_checks": [{"for": ["bare Si(100), with buckled dimers (p(2×2))", "bare anatase TiO₂(101)", "bare monoclinic HfO₂(-111)", "bare monoclinic ZrO₂(-111)", "bare β-Si₃N₄(0001)"], "about": "Plane-wave PAW DFT on slabs in VASP 6.6.1, with no zero-point terms. A learned potential proposed the structures, r²SCAN+rVV10 converged them, and any other method is a single point on those. This sort of step missed our check against measurements. Against 2 measured activation energies of water's and methanol's sticking on Si(001), with zero-point terms added, r²SCAN+rVV10 was off by 0.45 eV on average (123% of their mean size), and too low in each. On the same structures the error was 0.27 eV (74%) in HSE06-D3(BJ), 0.33 eV (92%) in rev-vdW-DF2, 0.15 eV (40%) in RPBE. An apparent activation energy of sticking is only a rough measure of the saddle's energy from the gas. No precursor was checked. These checks, and any counts of repeated searches, are from calculations in our DFT code, another code. On our DFT code's structures for 81 cases, VASP's barriers and energies differed from that code's by a mean 0.016 eV in r²SCAN+rVV10 (1.4% of their mean size), by 0.009 eV or less in HSE06-D3(BJ) and RPBE (under 1%), and by 0.031 eV in rev-vdW-DF2 (3%). In the 38 quickest of 64 cases that were repeated whole, r²SCAN+rVV10's values differed by a median 0.013 eV (1%). But three of those searches ended with another path or site, and had values up to fourfold, or 1.5 eV, apart. RPBE has no dispersion term, so can put a state that dispersion binds, as it does a large adsorbed molecule, far too high. The methods' agreement is therefore also counted without it."}, {"for": ["bare α-quartz SiO₂(0001), closed by siloxane bridges"], "about": "Plane-wave PAW DFT on slabs in VASP 6.6.1, with no zero-point terms. A learned potential proposed the structures, r²SCAN+rVV10 converged them, and any other method is a single point on those. This sort of step missed our check against measurements. Against 2 measured activation energies of water's and methanol's sticking on Si(001), with zero-point terms added, r²SCAN+rVV10 was off by 0.45 eV on average (123% of their mean size), and too low in each. On the same structures the error was 0.27 eV (74%) in HSE06-D3(BJ), 0.33 eV (92%) in rev-vdW-DF2, 0.15 eV (40%) in RPBE. An apparent activation energy of sticking is only a rough measure of the saddle's energy from the gas. No precursor was checked. These checks, and any counts of repeated searches, are from calculations in our DFT code, another code. On our DFT code's structures for 81 cases, VASP's barriers and energies differed from that code's by a mean 0.016 eV in r²SCAN+rVV10 (1.4% of their mean size), by 0.009 eV or less in HSE06-D3(BJ) and RPBE (under 1%), and by 0.031 eV in rev-vdW-DF2 (3%). In the 38 quickest of 64 cases that were repeated whole, r²SCAN+rVV10's values differed by a median 0.013 eV (1%). But three of those searches ended with another path or site, and had values up to fourfold, or 1.5 eV, apart. RPBE has no dispersion term, so can put a state that dispersion binds, as it does a large adsorbed molecule, far too high. The methods' agreement is therefore also counted without it. A value “on a cluster” is a hybrid's on the slab, corrected to the named method on a cluster that is cut from it, and so isn't independent of that hybrid's."}], "members": [{"member": "bare Si(100), with buckled dimers (p(2×2))", "note": "Its own record lists a doubt.", "r²SCAN+rVV10": 0.34, "HSE06-D3(BJ)": 0.48, "rev-vdW-DF2": 0.29, "RPBE": 0.34}, {"member": "bare anatase TiO₂(101)", "r²SCAN+rVV10": 0.65, "HSE06-D3(BJ)": 0.77, "rev-vdW-DF2": 0.57, "RPBE": 0.65}, {"member": "bare monoclinic HfO₂(-111)", "note": "Its value was withheld."}, {"member": "bare monoclinic ZrO₂(-111)", "note": "Its value was withheld."}, {"member": "bare α-quartz SiO₂(0001), closed by siloxane bridges", "note": "Only a part of the step has a saddle."}, {"member": "bare β-Si₃N₄(0001)", "note": "A path with no barrier was found. The rise from the adsorbed complex is unknown."}], "agreement": {"margin": 0.03, "all methods but RPBE": {"on_each_member's_sign": {"agree": 2, "disagree": 0}, "on_each_pair's_order": {"agree": 1, "disagree": 0}}, "all methods": {"on_each_member's_sign": {"agree": 2, "disagree": 0}, "on_each_pair's_order": {"agree": 1, "disagree": 0}}, "HSE06-D3(BJ) against r²SCAN+rVV10": {"on_each_member's_sign": {"agree": 2, "disagree": 0}, "on_each_pair's_order": {"agree": 1, "disagree": 0}, "mean_difference": 0.13, "mean_absolute_difference_as_percent_of_the_mean_size": 26.3, "mean_absolute_difference_in_changes_between_members_as_percent_of_their_mean_size": 6.5}, "rev-vdW-DF2 against r²SCAN+rVV10": {"on_each_member's_sign": {"agree": 2, "disagree": 0}, "on_each_pair's_order": {"agree": 1, "disagree": 0}, "mean_difference": -0.065, "mean_absolute_difference_as_percent_of_the_mean_size": 13.1, "mean_absolute_difference_in_changes_between_members_as_percent_of_their_mean_size": 9.7}, "RPBE against r²SCAN+rVV10": {"on_each_member's_sign": {"agree": 2, "disagree": 0}, "on_each_pair's_order": {"agree": 1, "disagree": 0}, "mean_difference": 0.0, "mean_absolute_difference_as_percent_of_the_mean_size": 0.0, "mean_absolute_difference_in_changes_between_members_as_percent_of_their_mean_size": 0.0}}}, {"quantity": "the saddle's energy from the gas, in eV", "methods_and_checks": [{"for": ["bare Si(100), with buckled dimers (p(2×2))", "bare anatase TiO₂(101)", "bare monoclinic HfO₂(-111)", "bare monoclinic ZrO₂(-111)", "bare β-Si₃N₄(0001)"], "about": "Plane-wave PAW DFT on slabs in VASP 6.6.1, with no zero-point terms. A learned potential proposed the structures, r²SCAN+rVV10 converged them, and any other method is a single point on those. This sort of step missed our check against measurements. Against 2 measured activation energies of water's and methanol's sticking on Si(001), with zero-point terms added, r²SCAN+rVV10 was off by 0.45 eV on average (123% of their mean size), and too low in each. On the same structures the error was 0.27 eV (74%) in HSE06-D3(BJ), 0.33 eV (92%) in rev-vdW-DF2, 0.15 eV (40%) in RPBE. An apparent activation energy of sticking is only a rough measure of the saddle's energy from the gas. No precursor was checked. These checks, and any counts of repeated searches, are from calculations in our DFT code, another code. On our DFT code's structures for 81 cases, VASP's barriers and energies differed from that code's by a mean 0.016 eV in r²SCAN+rVV10 (1.4% of their mean size), by 0.009 eV or less in HSE06-D3(BJ) and RPBE (under 1%), and by 0.031 eV in rev-vdW-DF2 (3%). In the 38 quickest of 64 cases that were repeated whole, r²SCAN+rVV10's values differed by a median 0.013 eV (1%). But three of those searches ended with another path or site, and had values up to fourfold, or 1.5 eV, apart. RPBE has no dispersion term, so can put a state that dispersion binds, as it does a large adsorbed molecule, far too high. The methods' agreement is therefore also counted without it."}, {"for": ["bare α-quartz SiO₂(0001), closed by siloxane bridges"], "about": "Plane-wave PAW DFT on slabs in VASP 6.6.1, with no zero-point terms. A learned potential proposed the structures, r²SCAN+rVV10 converged them, and any other method is a single point on those. This sort of step missed our check against measurements. Against 2 measured activation energies of water's and methanol's sticking on Si(001), with zero-point terms added, r²SCAN+rVV10 was off by 0.45 eV on average (123% of their mean size), and too low in each. On the same structures the error was 0.27 eV (74%) in HSE06-D3(BJ), 0.33 eV (92%) in rev-vdW-DF2, 0.15 eV (40%) in RPBE. An apparent activation energy of sticking is only a rough measure of the saddle's energy from the gas. No precursor was checked. These checks, and any counts of repeated searches, are from calculations in our DFT code, another code. On our DFT code's structures for 81 cases, VASP's barriers and energies differed from that code's by a mean 0.016 eV in r²SCAN+rVV10 (1.4% of their mean size), by 0.009 eV or less in HSE06-D3(BJ) and RPBE (under 1%), and by 0.031 eV in rev-vdW-DF2 (3%). In the 38 quickest of 64 cases that were repeated whole, r²SCAN+rVV10's values differed by a median 0.013 eV (1%). But three of those searches ended with another path or site, and had values up to fourfold, or 1.5 eV, apart. RPBE has no dispersion term, so can put a state that dispersion binds, as it does a large adsorbed molecule, far too high. The methods' agreement is therefore also counted without it. A value “on a cluster” is a hybrid's on the slab, corrected to the named method on a cluster that is cut from it, and so isn't independent of that hybrid's."}], "members": [{"member": "bare Si(100), with buckled dimers (p(2×2))", "note": "Its own record lists a doubt.", "r²SCAN+rVV10": -0.87, "HSE06-D3(BJ)": -0.67, "rev-vdW-DF2": -0.77, "RPBE": -0.21}, {"member": "bare anatase TiO₂(101)", "r²SCAN+rVV10": -0.52, "HSE06-D3(BJ)": -0.33, "rev-vdW-DF2": -0.47, "RPBE": 0.24}, {"member": "bare monoclinic HfO₂(-111)", "note": "Its value was withheld."}, {"member": "bare monoclinic ZrO₂(-111)", "note": "Its value was withheld."}, {"member": "bare α-quartz SiO₂(0001), closed by siloxane bridges", "note": "Only a part of the step has a saddle."}, {"member": "bare β-Si₃N₄(0001)", "note": "A path with no barrier was found."}], "agreement": {"margin": 0.03, "all methods but RPBE": {"on_each_member's_sign": {"agree": 2, "disagree": 0}, "on_each_pair's_order": {"agree": 1, "disagree": 0}}, "all methods": {"on_each_member's_sign": {"agree": 1, "disagree": 1}, "on_each_pair's_order": {"agree": 1, "disagree": 0}}, "HSE06-D3(BJ) against r²SCAN+rVV10": {"on_each_member's_sign": {"agree": 2, "disagree": 0}, "on_each_pair's_order": {"agree": 1, "disagree": 0}, "mean_difference": 0.195, "mean_absolute_difference_as_percent_of_the_mean_size": 28.1, "mean_absolute_difference_in_changes_between_members_as_percent_of_their_mean_size": 2.9}, "rev-vdW-DF2 against r²SCAN+rVV10": {"on_each_member's_sign": {"agree": 2, "disagree": 0}, "on_each_pair's_order": {"agree": 1, "disagree": 0}, "mean_difference": 0.075, "mean_absolute_difference_as_percent_of_the_mean_size": 10.8, "mean_absolute_difference_in_changes_between_members_as_percent_of_their_mean_size": 14.3}, "RPBE against r²SCAN+rVV10": {"on_each_member's_sign": {"agree": 1, "disagree": 1}, "on_each_pair's_order": {"agree": 1, "disagree": 0}, "mean_difference": 0.71, "mean_absolute_difference_as_percent_of_the_mean_size": 102.2, "mean_absolute_difference_in_changes_between_members_as_percent_of_their_mean_size": 28.6}}}, {"quantity": "the adsorption energy, in eV", "methods_and_checks": [{"for": ["bare Si(100), with buckled dimers (p(2×2))", "bare anatase TiO₂(101)", "bare monoclinic HfO₂(-111)", "bare monoclinic ZrO₂(-111)", "bare β-Si₃N₄(0001)"], "about": "Plane-wave PAW DFT on slabs in VASP 6.6.1, with no zero-point terms. A learned potential proposed the structures, r²SCAN+rVV10 converged them, and any other method is a single point on those. This sort of step missed our check against measurements. Against 2 measured activation energies of water's and methanol's sticking on Si(001), with zero-point terms added, r²SCAN+rVV10 was off by 0.45 eV on average (123% of their mean size), and too low in each. On the same structures the error was 0.27 eV (74%) in HSE06-D3(BJ), 0.33 eV (92%) in rev-vdW-DF2, 0.15 eV (40%) in RPBE. An apparent activation energy of sticking is only a rough measure of the saddle's energy from the gas. No precursor was checked. These checks, and any counts of repeated searches, are from calculations in our DFT code, another code. On our DFT code's structures for 81 cases, VASP's barriers and energies differed from that code's by a mean 0.016 eV in r²SCAN+rVV10 (1.4% of their mean size), by 0.009 eV or less in HSE06-D3(BJ) and RPBE (under 1%), and by 0.031 eV in rev-vdW-DF2 (3%). In the 38 quickest of 64 cases that were repeated whole, r²SCAN+rVV10's values differed by a median 0.013 eV (1%). But three of those searches ended with another path or site, and had values up to fourfold, or 1.5 eV, apart. RPBE has no dispersion term, so can put a state that dispersion binds, as it does a large adsorbed molecule, far too high. The methods' agreement is therefore also counted without it."}, {"for": ["bare α-quartz SiO₂(0001), closed by siloxane bridges"], "about": "Plane-wave PAW DFT on slabs in VASP 6.6.1, with no zero-point terms. A learned potential proposed the structures, r²SCAN+rVV10 converged them, and any other method is a single point on those. This sort of step missed our check against measurements. Against 2 measured activation energies of water's and methanol's sticking on Si(001), with zero-point terms added, r²SCAN+rVV10 was off by 0.45 eV on average (123% of their mean size), and too low in each. On the same structures the error was 0.27 eV (74%) in HSE06-D3(BJ), 0.33 eV (92%) in rev-vdW-DF2, 0.15 eV (40%) in RPBE. An apparent activation energy of sticking is only a rough measure of the saddle's energy from the gas. No precursor was checked. These checks, and any counts of repeated searches, are from calculations in our DFT code, another code. On our DFT code's structures for 81 cases, VASP's barriers and energies differed from that code's by a mean 0.016 eV in r²SCAN+rVV10 (1.4% of their mean size), by 0.009 eV or less in HSE06-D3(BJ) and RPBE (under 1%), and by 0.031 eV in rev-vdW-DF2 (3%). In the 38 quickest of 64 cases that were repeated whole, r²SCAN+rVV10's values differed by a median 0.013 eV (1%). But three of those searches ended with another path or site, and had values up to fourfold, or 1.5 eV, apart. RPBE has no dispersion term, so can put a state that dispersion binds, as it does a large adsorbed molecule, far too high. The methods' agreement is therefore also counted without it. A value “on a cluster” is a hybrid's on the slab, corrected to the named method on a cluster that is cut from it, and so isn't independent of that hybrid's."}], "members": [{"member": "bare Si(100), with buckled dimers (p(2×2))", "note": "Its own record lists a doubt.", "r²SCAN+rVV10": -1.2, "HSE06-D3(BJ)": -1.16, "rev-vdW-DF2": -1.07, "RPBE": -0.54}, {"member": "bare anatase TiO₂(101)", "r²SCAN+rVV10": -1.18, "HSE06-D3(BJ)": -1.1, "rev-vdW-DF2": -1.04, "RPBE": -0.41}, {"member": "bare monoclinic HfO₂(-111)", "r²SCAN+rVV10": -1.58, "HSE06-D3(BJ)": -1.48, "rev-vdW-DF2": -1.4, "RPBE": -0.58}, {"member": "bare monoclinic ZrO₂(-111)", "r²SCAN+rVV10": -1.45, "HSE06-D3(BJ)": -1.4, "rev-vdW-DF2": -1.31, "RPBE": -0.51}, {"member": "bare α-quartz SiO₂(0001), closed by siloxane bridges", "note": "Its own record lists a doubt.", "r²SCAN+rVV10": -0.26, "CCSD(T) on a cluster": -0.25, "HSE06-D3(BJ)": -0.23, "rev-vdW-DF2": -0.23, "RPBE": 0.07, "ωB97M-V on a cluster": -0.27}, {"member": "bare β-Si₃N₄(0001)", "note": "Its value was withheld."}], "agreement": {"margin": 0.03, "all methods but RPBE and CCSD(T) on a cluster and ωB97M-V on a cluster": {"on_each_member's_sign": {"agree": 5, "disagree": 0}, "on_each_pair's_order": {"agree": 9, "disagree": 0, "too_close_to_tell": 1}}, "all methods": {"on_each_member's_sign": {"agree": 4, "disagree": 1}, "on_each_pair's_order": {"agree": 8, "disagree": 0, "too_close_to_tell": 2}}, "HSE06-D3(BJ) against r²SCAN+rVV10": {"on_each_member's_sign": {"agree": 5, "disagree": 0}, "on_each_pair's_order": {"agree": 9, "disagree": 0, "too_close_to_tell": 1}, "mean_difference": 0.06, "mean_absolute_difference_as_percent_of_the_mean_size": 5.3, "mean_absolute_difference_in_changes_between_members_as_percent_of_their_mean_size": 6.2}, "rev-vdW-DF2 against r²SCAN+rVV10": {"on_each_member's_sign": {"agree": 5, "disagree": 0}, "on_each_pair's_order": {"agree": 9, "disagree": 0, "too_close_to_tell": 1}, "mean_difference": 0.124, "mean_absolute_difference_as_percent_of_the_mean_size": 10.9, "mean_absolute_difference_in_changes_between_members_as_percent_of_their_mean_size": 10.7}, "RPBE against r²SCAN+rVV10": {"on_each_member's_sign": {"agree": 4, "disagree": 1}, "on_each_pair's_order": {"agree": 8, "disagree": 0, "too_close_to_tell": 2}, "mean_difference": 0.74, "mean_absolute_difference_as_percent_of_the_mean_size": 65.3, "mean_absolute_difference_in_changes_between_members_as_percent_of_their_mean_size": 55.7}}}, {"quantity": "the reaction energy, in eV", "methods_and_checks": [{"for": ["bare Si(100), with buckled dimers (p(2×2))", "bare anatase TiO₂(101)", "bare monoclinic HfO₂(-111)", "bare monoclinic ZrO₂(-111)", "bare β-Si₃N₄(0001)"], "about": "Plane-wave PAW DFT on slabs in VASP 6.6.1, with no zero-point terms. A learned potential proposed the structures, r²SCAN+rVV10 converged them, and any other method is a single point on those. This sort of step missed our check against measurements. Against 2 measured activation energies of water's and methanol's sticking on Si(001), with zero-point terms added, r²SCAN+rVV10 was off by 0.45 eV on average (123% of their mean size), and too low in each. On the same structures the error was 0.27 eV (74%) in HSE06-D3(BJ), 0.33 eV (92%) in rev-vdW-DF2, 0.15 eV (40%) in RPBE. An apparent activation energy of sticking is only a rough measure of the saddle's energy from the gas. No precursor was checked. These checks, and any counts of repeated searches, are from calculations in our DFT code, another code. On our DFT code's structures for 81 cases, VASP's barriers and energies differed from that code's by a mean 0.016 eV in r²SCAN+rVV10 (1.4% of their mean size), by 0.009 eV or less in HSE06-D3(BJ) and RPBE (under 1%), and by 0.031 eV in rev-vdW-DF2 (3%). In the 38 quickest of 64 cases that were repeated whole, r²SCAN+rVV10's values differed by a median 0.013 eV (1%). But three of those searches ended with another path or site, and had values up to fourfold, or 1.5 eV, apart. RPBE has no dispersion term, so can put a state that dispersion binds, as it does a large adsorbed molecule, far too high. The methods' agreement is therefore also counted without it."}, {"for": ["bare α-quartz SiO₂(0001), closed by siloxane bridges"], "about": "Plane-wave PAW DFT on slabs in VASP 6.6.1, with no zero-point terms. A learned potential proposed the structures, r²SCAN+rVV10 converged them, and any other method is a single point on those. This sort of step missed our check against measurements. Against 2 measured activation energies of water's and methanol's sticking on Si(001), with zero-point terms added, r²SCAN+rVV10 was off by 0.45 eV on average (123% of their mean size), and too low in each. On the same structures the error was 0.27 eV (74%) in HSE06-D3(BJ), 0.33 eV (92%) in rev-vdW-DF2, 0.15 eV (40%) in RPBE. An apparent activation energy of sticking is only a rough measure of the saddle's energy from the gas. No precursor was checked. These checks, and any counts of repeated searches, are from calculations in our DFT code, another code. On our DFT code's structures for 81 cases, VASP's barriers and energies differed from that code's by a mean 0.016 eV in r²SCAN+rVV10 (1.4% of their mean size), by 0.009 eV or less in HSE06-D3(BJ) and RPBE (under 1%), and by 0.031 eV in rev-vdW-DF2 (3%). In the 38 quickest of 64 cases that were repeated whole, r²SCAN+rVV10's values differed by a median 0.013 eV (1%). But three of those searches ended with another path or site, and had values up to fourfold, or 1.5 eV, apart. RPBE has no dispersion term, so can put a state that dispersion binds, as it does a large adsorbed molecule, far too high. The methods' agreement is therefore also counted without it. A value “on a cluster” is a hybrid's on the slab, corrected to the named method on a cluster that is cut from it, and so isn't independent of that hybrid's."}], "members": [{"member": "bare Si(100), with buckled dimers (p(2×2))", "note": "Its own record lists a doubt.", "r²SCAN+rVV10": -2.9, "HSE06-D3(BJ)": -2.73, "rev-vdW-DF2": -2.62, "RPBE": -2.08}, {"member": "bare anatase TiO₂(101)", "r²SCAN+rVV10": -0.93, "HSE06-D3(BJ)": -0.83, "rev-vdW-DF2": -0.79, "RPBE": -0.23}, {"member": "bare monoclinic HfO₂(-111)", "r²SCAN+rVV10": -1.63, "HSE06-D3(BJ)": -1.52, "rev-vdW-DF2": -1.42, "RPBE": -0.63}, {"member": "bare monoclinic ZrO₂(-111)", "r²SCAN+rVV10": -1.49, "HSE06-D3(BJ)": -1.44, "rev-vdW-DF2": -1.32, "RPBE": -0.55}, {"member": "bare α-quartz SiO₂(0001), closed by siloxane bridges", "note": "Its own record lists a doubt.", "r²SCAN+rVV10": -1.09, "HSE06-D3(BJ)": -1.01, "rev-vdW-DF2": -1.09, "RPBE": -0.74}, {"member": "bare β-Si₃N₄(0001)", "r²SCAN+rVV10": -4.01, "HSE06-D3(BJ)": -3.98, "rev-vdW-DF2": -3.71, "RPBE": -3.03}], "agreement": {"margin": 0.03, "all methods but RPBE": {"on_each_member's_sign": {"agree": 6, "disagree": 0}, "on_each_pair's_order": {"agree": 15, "disagree": 0}}, "all methods": {"on_each_member's_sign": {"agree": 6, "disagree": 0}, "on_each_pair's_order": {"agree": 13, "disagree": 2}}, "HSE06-D3(BJ) against r²SCAN+rVV10": {"on_each_member's_sign": {"agree": 6, "disagree": 0}, "on_each_pair's_order": {"agree": 15, "disagree": 0}, "mean_difference": 0.09, "mean_absolute_difference_as_percent_of_the_mean_size": 4.5, "mean_absolute_difference_in_changes_between_members_as_percent_of_their_mean_size": 4.3}, "rev-vdW-DF2 against r²SCAN+rVV10": {"on_each_member's_sign": {"agree": 6, "disagree": 0}, "on_each_pair's_order": {"agree": 15, "disagree": 0}, "mean_difference": 0.183, "mean_absolute_difference_as_percent_of_the_mean_size": 9.1, "mean_absolute_difference_in_changes_between_members_as_percent_of_their_mean_size": 9.3}, "RPBE against r²SCAN+rVV10": {"on_each_member's_sign": {"agree": 6, "disagree": 0}, "on_each_pair's_order": {"agree": 13, "disagree": 2}, "mean_difference": 0.798, "mean_absolute_difference_as_percent_of_the_mean_size": 39.8, "mean_absolute_difference_in_changes_between_members_as_percent_of_their_mean_size": 20.1}}}]}